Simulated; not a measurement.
{"formula": "Rb2USb3O12", "space_group": "R-3m", "property": "Bader charges", "method": {"name": "r²SCAN, with Bader's analysis of the density", "program": "our DFT code", "known_error": "In our tests on over 100 crystals, our DFT code's and VASP's mean charges of an element differed by 0.01 e in the median, and by about 0.3 e at most, in perchlorates, where our DFT code's match a calculation with all the electrons."}, "notes": ["Sites are numbered by element in the order of the structure's list, and are given only where an element's atoms differ by 0.05 e or more.", "A Bader charge is not an oxidation state: in a salt it's usually smaller, and in an alloy it also counts how the atoms share the space.", "Our own script averages the atoms' charges, and gives any maximum of the density on a bond between two like atoms of a non-metal or metalloid to those atoms.", "Electrons between the atoms, as in an electride, count as an atom's unless the density has a maximum there.", "The values leave out spin–orbit coupling.", "The remaining notes are on the crystal's structure and ground state.", "Without a U, r²SCAN can turn an insulating oxide or halide with moments into a metal.", "r²SCAN can give a metal moments that are too large, or that the real one lacks, and can choose the wrong order."], "caution": "The crystal's structure or ground state is in some doubt; see the notes after the results.", "structure": {"cell": {"a": 7.288, "c": 18.981}, "sites": [["Rb", "6c", 0, 0, 0.3904], ["U", "3a", 0, 0, 0], ["Sb", "9d", 0.5, 0, 0.5], ["O", "18h", 0.1312, 0.8688, 0.9357], ["O", "18h", 0.1322, 0.8678, 0.1869]], "relaxed_in": "r²SCAN", "starting_structure": "a calculated one from the Alexandria database"}, "values": {"mean_charges_e": {"Rb": 0.92, "U": 3.05, "Sb": 3.14, "O": -1.19}, "charges_of_unlike_sites_e": {"O1": -1.14, "O2": -1.24}, "mean_basin_volumes_Å3": {"Rb": 29.5, "U": 14.0, "Sb": 8.8, "O": 15.7}}, "ground_state": {"method": "r²SCAN", "program": "our DFT code", "energy_above_hull_meV_per_atom": 50, "magnetic_order": "ferromagnetic", "kind_of_order_is_decided_in_this_method": false}, "notes_on_the_results": {"notes": ["The remaining notes are on the crystal's structure and ground state.", "The magnetic order is undecided, since the lowest states are too close to rank with confidence.", "The ground state's Fermi level lies about 0.2 eV below a gap of about 2.0 eV, with 1 hole between them for every 18 atoms.", "Spin–orbit coupling takes the ground state's density of states at the Fermi level from 0.36 to 0.44 per eV per atom."]}, "run_times": {"this_property": ["Our DFT code, r²SCAN single point with Bader charges (18 atoms, 7×7×7 k-mesh, spin-polarised): 51 s on 16 vCPUs (Intel Xeon)."]}}